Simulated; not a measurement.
{"formula": "EuB6", "space_group": "Pm-3m", "property": "altermagnetism and spin splitting", "method": {"name": "r²SCAN", "program": "dft", "known_error": "Its classing of a given order agreed with a second analysis for all 137 antiferromagnets in our tests, so it is as sure as the calculated order and structure."}, "notes": ["These values belong to the calculated collinear order, which may well not be the real one, and another order would have others.", "The remaining notes are on the crystal's structure and ground state.", "r²SCAN puts Eu's filled 4f levels too high, which narrows the gap of a compound of divalent Eu or closes it, and its volume can be 5% too small. It also binds trivalent Eu too weakly, by about 0.6 eV for each Eu atom beyond its usual error, in our test against measurement.", "r²SCAN can choose the wrong magnetic order in a metal."], "caution": "The crystal's structure or ground state is in some doubt; see the notes after the results.", "values": {"is_altermagnet": false, "largest_spin_moment_within_a_sphere_μB": 6.73}, "structure": {"cell": {"a": 4.153}, "sites": [["Eu", "1a", 0, 0, 0], ["B", "6f", 0.2016, 0.5, 0.5]], "relaxed_in": "r²SCAN", "starting_structure": "a measured one from the Crystallography Open Database"}, "ground_state": {"method": "r²SCAN", "program": "dft", "energy_above_hull_meV_per_atom": 0, "magnetic_order": "antiferromagnetic", "kind_of_order_is_decided_in_this_method": false}, "notes_on_the_results": {"notes": ["In the calculated order, spins are opposed in 1/6 of the Eu–Eu pairs at 4.15 Å and in 1/3 at 5.87 Å. The real crystal's pattern can be another.", "It isn't an altermagnet, since a translation takes one spin's atoms to the other's, which makes the two spins' bands the same at every k-point. None of the orders that were searched is one.", "The remaining notes are on the crystal's structure and ground state.", "The magnetic order is undecided, since the lowest states are too close to rank with confidence."]}}